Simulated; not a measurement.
{"formula": "LaRh2GaP", "space_group": "P4/nmm", "property": "optical response and colour of a metal", "method": {"name": "r²SCAN", "program": "dft", "known_error": "In our tests on 21 metals, its reflectance near 633 nm missed the measured one by 4 percentage points in the median, but by 19 to 28 in copper, TiN and AuAl₂, and in an earlier test by 38 in VN."}, "notes": ["The spectrum is that of independent particles, without local fields or spin–orbit coupling. The free electrons' damping isn't calculated, but taken as 0.1 eV. The transitions between bands are smeared by 0.1 eV, and their lifetimes, which would smooth peaks and dips, are left out.", "A reflectance is a flat surface's at normal incidence, and the colour is that of its mirror reflection in daylight. They and ε are means over polarisations. The film is free-standing and has that mean ε, and the sunlight is AM1.5G. The sphere is far smaller than the wavelength, and a value for a range is a mean over photon energy. The dip is the lowest clear local minimum from 390 to 750 nm, and its place is only rough.", "r²SCAN misplaces the f levels of La, so the transitions from or to them are unreliable.", "The lowest plasmon is taken as the first energy at which ε₁ rises through zero with an ε₂ under 2, or under 5 if that zero is sharp. The strongest peak of energy loss can lie far higher. Over 8 eV ε₁ often grazes zero, so the plasmon can be many eV wide, and another zero could have counted. Its energy hasn't been tested against measurement."], "values": {"unscreened_plasma_energy_of_free_electrons_eV": 4.08, "least_unscreened_plasma_energy_over_polarisations_eV": 3.75, "polarisation_of_plasmon_and_onset": "across c", "lowest_plasmon_eV": 14.54, "interband_onset_eV": null, "reflectance_percent": {"450 nm": 45, "550 nm": 41, "633 nm": 47, "650 nm": 49}, "permittivity_at_633_nm": {"ε1": 0.15, "ε2": 13}, "dip_in_reflectance": {"wavelength_nm": 550, "reflectance_percent": 41}, "interband_ε2": {"0.5 eV": 78, "0.75 eV": 38, "1 eV": 17, "1.25 eV": 16, "1.5 eV": 18, "2 eV": 13, "3 eV": 14, "5 eV": 8.4}, "colour_CIELAB": {"L*": 72, "a*": 4, "b*": -2, "C*": 4}, "sunlight_absorbed_by_an_opaque_piece_percent": 45, "daylight_through_a_10_nm_film_percent": 34, "width_of_hyperbolic_range_eV": 0.0, "absorption_of_a_small_sphere_in_water_um2_per_um3": {"400 to 700 nm": 17, "700 to 1350 nm": 7.2}, "mean_interband_ε2_from_800_to_2500_nm": 29}, "structure": {"origin_choice": 2, "cell": {"a": 4.119, "c": 10.382}, "sites": [["La", "2c", 0.25, 0.25, 0.2481], ["Rh", "2a", 0.75, 0.25, 0], ["Rh", "2c", 0.25, 0.25, 0.6485], ["Ga", "2b", 0.75, 0.25, 0.5], ["P", "2c", 0.25, 0.25, 0.8731]], "relaxed_in": "r²SCAN", "starting_structure": "a calculated one from the Open Quantum Materials Database"}, "ground_state": {"method": "r²SCAN", "program": "dft", "energy_above_hull_meV_per_atom": 51, "magnetic_order": "none"}, "notes_on_the_results": {"notes": ["The free electrons' plasma energy is 4.08 eV (4.2 across c and 3.8 along c). The plasmon is given for light polarised across c, where the crystal conducts best. That polarisation's ε₁ first rises through zero at 1.22 eV, but with an ε₂ of 14 that is too damped to count as a plasmon. The lowest zero that is sharp, or has little loss, is the plasmon at 14.54 eV.", "Up to 8 eV, the mean ε₂ of the transitions between bands has a local peak of 7.5 at 7.4 eV. For light polarised across c, the ε₂ of the transitions between bands is already over 1 at 0.3 eV, the lowest energy that is looked at, so no onset is given. A clear window, in which it stays under 1 just above the plasmon, is looked for only where the plasmon lies under 5 eV.", "At 633 nm, by axis, ε is 1.4 + 15i across c and −2.4 + 9.5i along c.", "The absorption of a small sphere of it in water has no strong, clear peak between 0.5 and 5 eV, but rises to 44 μm² per μm³ by 5 eV. The sphere's plasmon needs ε₁ near −3.5 and a small ε₂.", "From 1.23 eV to 2.12 eV, ε₁ is negative for one polarisation and positive for another, and that is the widest of several such stretches. But to count as hyperbolic it has to be larger in size than ε₂ in both, and no such range is 0.05 eV wide. Within that stretch it comes nearest at 1.40 eV, where ε is 4.8 + 17i across c and −17 + 23i along c."]}, "run_times": {"this_property": ["r²SCAN single point with independent-particle optics (10 atoms, 384 k-points, 192-point k-mesh for the optics, 163 bands, k·p interpolation between the k-points): 89 s on 4 vCPUs (AMD EPYC)."]}}